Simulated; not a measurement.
{"formula": "Rb2SnSb2Se6", "space_group": "P-3", "property": "effective masses", "method": {"name": "r²SCAN+rVV10 without spin–orbit coupling or phonons, as the bare bands' conductivity masses, averaged over each edge's carriers at 300 K", "program": "The DFT code and BoltzTraP2 26.3.1", "known_error": "In our tests against HSE06 with spin–orbit coupling, r²SCAN's mean masses were 8% off for the electrons of 12 semiconductors and 13% off for the holes of nine, which were mostly too light."}, "notes": ["A carrier's mass is the harmonic mean over directions.", "The distance to the next band is the least at one k-point, among the states within 0.1 eV of the edge.", "Coordinates of k are in the reciprocal axes of the conventional cell.", "The remaining notes are on the crystal's structure and ground state.", "Without spin–orbit coupling, a narrow gap in r²SCAN+rVV10 of a compound of Sb, Te, Hg or Tl can be too wide as well as too narrow."], "structure": {"cell": {"a": 7.225, "c": 7.766}, "sites": [["Rb", "2d", "1/3", "2/3", 0.4249], ["Sn", "1a", 0, 0, 0], ["Sb", "2d", "1/3", "2/3", 0.9596], ["Se", "6g", 0.0913, 0.3275, 0.7817]], "relaxed_in": "r²SCAN+rVV10", "starting_structure": "a calculated one, made by putting other elements into a structure from the Materials Project or the Crystallography Open Database and relaxing it with the learned potential PET-OMat"}, "values": {"electron_mass_mₑ": 0.52, "electron_masses_by_direction_mₑ": {"in the ab plane": 0.45, "along c": 0.79}, "electron_density_of_states_mass_mₑ": 0.52, "effective_density_of_conduction_states_at_300_K_per_cm3": 9.5e+18, "conduction_bottom_at": "Γ", "distance_to_the_next_conduction_band_eV": 1.41, "hole_mass_mₑ": 1.2, "hole_masses_by_direction_mₑ": {"in the ab plane": 0.84, "along c": 9.0}, "hole_density_of_states_mass_mₑ": 5.2, "effective_density_of_valence_states_at_300_K_per_cm3": 3e+20, "valence_top_at": "near k = (0.26, −0.05, 0.45)", "distance_to_the_next_valence_band_eV": 0.15}, "ground_state": {"method": "r²SCAN+rVV10", "program": "dft", "energy_above_hull_meV_per_atom": 6, "magnetic_order": "none"}, "run_times": {"this_property": ["r²SCAN+rVV10 single point with band energies, 5 runs (11 atoms, 81 k-points): from 9 s (bands at 36 k-points) to 24 s (bands at 253 k-points) on 16 vCPUs, summing to 78 s.", "r²SCAN+rVV10 single point with band energies (11 atoms, 81 k-points, bands at 1 k-point): 12 s on 4 vCPUs (Intel Xeon).", "BoltzTraP2, band interpolation and Boltzmann transport (11 atoms, 3 bands, 505 irreducible k-points): 5 s on 4 vCPUs (AMD EPYC).", "Together these used 22 vCPU-minutes."]}}